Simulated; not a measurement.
{"formula": "TlNiAlF6", "space_group": "P312", "property": "Bader charges", "method": {"name": "r²SCAN+U (U = 2.4 eV on Ni), with Bader's analysis of the density", "program": "our DFT code", "known_error": "In our tests on over 100 crystals, our DFT code's and VASP's mean charges of an element differed by 0.01 e in the median, and by about 0.3 e at most, in perchlorates, where our DFT code's match a calculation with all the electrons."}, "notes": ["A Bader charge is not an oxidation state: in a salt it's usually smaller, and in an alloy it also counts how the atoms share the space.", "Our own script averages the atoms' charges, and gives any maximum of the density on a bond between two like atoms of a non-metal or metalloid to those atoms.", "The values leave out spin–orbit coupling.", "The remaining notes are on the crystal's structure and ground state.", "In our tests on five chlorides and bromides, the gap in r²SCAN with a U was up to 1.5 eV too narrow. We have tested no fluoride, whose gap may be several eV too narrow.", "r²SCAN+U can choose the wrong magnetic order, or give one to a crystal that really has none."], "caution": "The crystal's structure or ground state is in some doubt; see the notes after the results.", "values": {"mean_charges_e": {"Tl": 0.93, "Ni": 1.49, "Al": 2.63, "F": -0.84}, "mean_basin_volumes_Å3": {"Tl": 31.9, "Ni": 9.1, "Al": 3.0, "F": 14.8}}, "structure": {"cell": {"a": 5.124, "c": 6.088}, "sites": [["Tl", "1a", 0, 0, 0], ["Ni", "1d", "1/3", "2/3", 0.5], ["Al", "1f", "2/3", "1/3", 0.5], ["F", "6l", 0.3892, 0.0283, 0.6693]], "relaxed_in": "r²SCAN+U (U = 2.4 eV on Ni)", "starting_structure": "a calculated one from the Alexandria database"}, "ground_state": {"method": "r²SCAN+U", "program": "our DFT code", "energy_above_hull_meV_per_atom": 37, "magnetic_order": "ferromagnetic", "kind_of_order_is_decided_in_this_method": false}, "notes_on_the_results": {"notes": ["The basins leave out 4% of the cell, where the density is under 0.001 electrons per bohr³.", "The remaining notes are on the crystal's structure and ground state.", "The crystal lies 37 meV per atom above another structure of this formula, one built by analogy with a form of CsNiAlF₆, in space group Imma.", "The magnetic order is undecided, since the lowest states are too close to rank with confidence.", "The gap depends on the order: in r²SCAN+U and on the same k-points, another state, with opposed spins and no net moment, has a gap that is 0.16 eV wider."]}, "run_times": {"this_property": ["Our DFT code, r²SCAN+U single point with Bader charges (9 atoms, 384 k-points, spin-polarised): 51 s on 4 vCPUs (Intel Xeon)."]}}